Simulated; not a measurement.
{"series": "Capture at the levels of Hf_Al–Zn_Al in wurtzite AlN", "what_changes": "the charge", "about": "These values are gathered from the members' own records, and the series may have further members that aren't given here. A pair of members is compared in the methods that have both. The methods disagree on it if two put it in opposite orders, each by more than any stated margin, and it's otherwise too close to tell if one is within that margin. Signs are counted likewise. A percentage is null where the mean size is within the margin. Agreement between methods doesn't show that they're right.", "quantities": [{"quantity": "the level above the valence band, in eV", "methods_and_checks": ["DFT, in supercells of 120 to 224 sites, with the screened hybrid HSE06, r²SCAN with 1/ε∞ of exact exchange (DD-r²SCAN), the middle-range hybrid HISS and plain r²SCAN. Each has its own band edges and its own curves, along the line between the two charges' minima. A small v is a vacancy. HSE06's levels passed their lab check, missing 55 measured ones, mostly in Si, Ge and GaN, by 0.13 eV on average (10% of the gap), while HISS's and r²SCAN's failed it. HSE06's differences within a host missed by 0.14 eV, nearly their own mean size, its only three in oxides were about 0.4 eV too shallow, and no gate oxide or silicon nitride was checked."], "members": [{"member": "(+1/0)", "HSE06": 0.4, "DD-r²SCAN": 0.9, "HISS": 0.79, "r²SCAN": 0.07}, {"member": "(0/-1)", "note": "Its own record has further notes.", "HSE06": 5.35, "DD-r²SCAN": 5.86, "HISS": 5.91, "r²SCAN": 4.76}], "agreement": {"margin": 0.03, "all methods": {"on_each_member's_sign": {"agree": 2, "disagree": 0}, "on_each_pair's_order": {"agree": 1, "disagree": 0}}, "DD-r²SCAN against HSE06": {"on_each_member's_sign": {"agree": 2, "disagree": 0}, "on_each_pair's_order": {"agree": 1, "disagree": 0}, "mean_difference": 0.505, "mean_absolute_difference_as_percent_of_the_mean_size": 17.6, "mean_absolute_difference_in_changes_between_members_as_percent_of_their_mean_size": 0.2}, "HISS against HSE06": {"on_each_member's_sign": {"agree": 2, "disagree": 0}, "on_each_pair's_order": {"agree": 1, "disagree": 0}, "mean_difference": 0.475, "mean_absolute_difference_as_percent_of_the_mean_size": 16.5, "mean_absolute_difference_in_changes_between_members_as_percent_of_their_mean_size": 3.4}, "r²SCAN against HSE06": {"on_each_member's_sign": {"agree": 2, "disagree": 0}, "on_each_pair's_order": {"agree": 1, "disagree": 0}, "mean_difference": -0.46, "mean_absolute_difference_as_percent_of_the_mean_size": 16.0, "mean_absolute_difference_in_changes_between_members_as_percent_of_their_mean_size": 5.3}}}, {"quantity": "the mean of the two charges' relaxation energies, in eV", "methods_and_checks": ["DFT, in supercells of 120 to 224 sites, with the screened hybrid HSE06, r²SCAN with 1/ε∞ of exact exchange (DD-r²SCAN), the middle-range hybrid HISS and plain r²SCAN. Each has its own band edges and its own curves, along the line between the two charges' minima. A small v is a vacancy. These missed their lab check: 20 in HSE06, mostly in GaN, were too large by 0.17 eV on average (53% of their mean), as an offset and not a factor, though changes within a host were good to 28%."], "members": [{"member": "(+1/0)", "note": "r²SCAN's rests on an extended curve.", "HSE06": 0.64, "DD-r²SCAN": 0.77, "HISS": 0.87, "r²SCAN": 0.45}, {"member": "(0/-1)", "note": "Its own record has further notes.", "HSE06": 0.9, "DD-r²SCAN": 1.02, "HISS": 0.99, "r²SCAN": 0.94}], "agreement": {"margin": 0.03, "all methods": {"on_each_member's_sign": {"agree": 2, "disagree": 0}, "on_each_pair's_order": {"agree": 1, "disagree": 0}}, "DD-r²SCAN against HSE06": {"on_each_member's_sign": {"agree": 2, "disagree": 0}, "on_each_pair's_order": {"agree": 1, "disagree": 0}, "mean_difference": 0.125, "mean_absolute_difference_as_percent_of_the_mean_size": 16.2, "mean_absolute_difference_in_changes_between_members_as_percent_of_their_mean_size": 3.8}, "HISS against HSE06": {"on_each_member's_sign": {"agree": 2, "disagree": 0}, "on_each_pair's_order": {"agree": 1, "disagree": 0}, "mean_difference": 0.16, "mean_absolute_difference_as_percent_of_the_mean_size": 20.8, "mean_absolute_difference_in_changes_between_members_as_percent_of_their_mean_size": 53.8}, "r²SCAN against HSE06": {"on_each_member's_sign": {"agree": 2, "disagree": 0}, "on_each_pair's_order": {"agree": 1, "disagree": 0}, "mean_difference": -0.075, "mean_absolute_difference_as_percent_of_the_mean_size": 14.9, "mean_absolute_difference_in_changes_between_members_as_percent_of_their_mean_size": 88.5}}}]}